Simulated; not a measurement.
{"formula": "CsSi", "space_group": "P-43n", "property": "elastic stiffness", "method": {"name": "r²SCAN, from the stresses under strains of about 1% with the atoms relaxed, at 0 K", "program": "our DFT code", "known_error": "In our tests of r²SCAN on semiconductors and insulators without moments, the bulk modulus was typically 6% from the measured one (167 crystals), and the shear modulus 4%, mostly too high (57)."}, "notes": ["The constants are the independent ones, in Voigt's notation.", "The first three moduli are a polycrystal's, as Hill's means of Reuss's and Voigt's bounds, and they give the sound speeds and the Debye temperature. The hydrostatic bulk modulus is a single crystal's, in the limit of zero pressure. The minimum conductivity is Cahill's estimate of what vibrations alone would carry in the same solid fully disordered, at high temperature, and isn't the crystal's.", "An elastically stable crystal can still have unstable vibrations.", "The remaining notes are on the crystal's structure and ground state.", "The gap in r²SCAN is typically 20 to 30% too narrow, by our tests."], "caution": "The crystal's structure or ground state is in some doubt; see the notes after the results.", "structure": {"cell": {"a": 13.621}, "sites": [["Cs", "8e", 0.1666, 0.1666, 0.1666], ["Cs", "24i", 0.0661, 0.1416, 0.6628], ["Si", "8e", 0.4373, 0.4373, 0.4373], ["Si", "24i", 0.0587, 0.4329, 0.6882]], "relaxed_in": "r²SCAN", "starting_structure": "a measured one from the Crystallography Open Database"}, "values": {"bulk_modulus_GPa": 13.4, "shear_modulus_GPa": 5.7, "young_modulus_GPa": 15.0, "poisson_ratio": 0.31, "elastically_stable": true, "elastic_constants_GPa": {"C11": 23.4, "C12": 8.4, "C44": 4.8}, "density_g_per_cm3": 3.39, "hydrostatic_bulk_modulus_GPa": 13.4, "bulk_modulus_bounds_GPa": [13.4, 13.4], "shear_modulus_bounds_GPa": [5.5, 5.9], "universal_anisotropy_index": 0.3, "bulk_over_shear_modulus": 2.35, "young_moduli_along_x_y_z_GPa": [19.0, 19.0, 19.0], "linear_compressibilities_along_x_y_z_per_TPa": [24.9, 24.9, 24.9], "longitudinal_sound_speed_km_per_s": 2.49, "transverse_sound_speed_km_per_s": 1.3, "mean_sound_speed_km_per_s": 1.45, "debye_temperature_K": 127, "minimum_lattice_thermal_conductivity_W_per_m_K": 0.24}, "ground_state": {"method": "r²SCAN", "program": "our DFT code", "energy_above_hull_meV_per_atom": 0, "magnetic_order": "none"}, "notes_on_the_results": {"notes": ["The remaining notes are on the crystal's structure and ground state.", "Only estimates put some other structures of this formula higher, so one may still be lower. They rest on stored DFT results in VASP's r²SCAN, shifted by a fit to the scale of our DFT code's r²SCAN. Only the shift depends on structures that a learned potential relaxed."]}, "run_times": {"this_property": ["Our DFT code, r²SCAN relaxation in a fixed cell for the elastic constants, 3 runs (64 atoms, 3×3×3 k-mesh): from 26 s (1 step) to 2.7 min (4 steps) on 16 vCPUs (AMD EPYC), summing to 5.3 min."]}}